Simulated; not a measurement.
{"formula": "TiCoC", "space_group": "P-62m", "property": "magnetic ground state among collinear orders", "method": {"name": "r²SCAN", "program": "dft", "known_error": "On metals of V to Ni other than oxides and halides in our tests, it told rightly whether a magnet has a net moment or is an antiferromagnet in 82 of 96, made strong magnets' net moments 14% too large on average, and gave moments to 13 of 22 that have no magnetic order. Its competing phases and elements may have used any of our builds. Put on one zero, their energies agreed within 0.13 meV per atom in nine of ten, but about one magnetic run in fifty ended in another state."}, "notes": ["The moments are spins alone, and a site's is that within a sphere whose radius is about 0.4 of its atom's shortest bond.", "r²SCAN puts the magnetic metals Cr, Fe and Co too low in energy beside many of their compounds, so one that has been made can seem unstable, most of all where that element is among its competing phases.", "Plain r²SCAN's moments in the antiferromagnetic metals that we tested were about right where the measured ones are large, but 1 to 2 μB too high where those are about 2 μB or less. Plain r²SCAN also gives moments, small or large, to many metals that have no magnetic order."], "caution": "Some of these results are doubtful; see the notes after them.", "values": {"magnetic_order": "antiferromagnetic", "kind_of_order_is_decided_in_this_method": true, "net_moment_μB_per_formula_unit": 0.0, "site_moments_μB": {"Co": [1.08, -1.08]}, "list_of_orders": [{"order": "the ground state's order (spins opposed in all of the Co–Co pairs at 3.08 Å and none at 3.78 Å)", "energy_meV_per_magnetic_atom": -21}, {"order": "spins opposed in all of the Co–Co pairs at 3.08 Å and 2/3 at 3.78 Å", "energy_meV_per_magnetic_atom": -10.4}, {"order": "spins opposed in none of the Co–Co pairs at 3.08 Å and 2/3 at 3.78 Å", "energy_meV_per_magnetic_atom": -6.3}, {"order": "parallel spins", "energy_meV_per_magnetic_atom": 0}]}, "structure": {"cell": {"a": 5.669, "c": 3.096}, "sites": [["Ti", "3f", 0.4102, 0, 0], ["Co", "3g", 0.7527, 0, 0.5], ["C", "1a", 0, 0, 0], ["C", "2d", "1/3", "2/3", 0.5]], "relaxed_in": "r²SCAN", "starting_structure": "a guess, made by putting other elements into a known structure and scaling its cell"}, "ground_state": {"method": "r²SCAN", "program": "dft", "energy_above_hull_meV_per_atom": 220}, "notes_on_the_results": {"notes": ["By their coarse meshes of k-points, the list's energies can be several meV off.", "Spins are parallel out to 2.43 Å, and opposed in all of the Co–Co pairs at 3.10 Å and in none at 3.77 Å. The spins form alternating (001) layers, 3.1 Å apart.", "This is the lowest state found from ten collinear starts. The list's distances and energies, per Co, are from rougher runs with fewer k-points, on the structure relaxed from parallel spins. With the two compared states relaxed and with the full k-points, this state lies 24 meV per Co below parallel spins. The list leaves out the state without moments, which lies at +189."]}}